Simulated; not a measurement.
{"formula": "Cu3(TeO3)2Cl2", "space_group": "C2/m", "property": "effective masses", "method": {"name": "r²SCAN+rVV10 without spin–orbit coupling or phonons, as the bare bands' conductivity masses, averaged over each edge's carriers at 300 K", "program": "The DFT code and BoltzTraP2 26.3.1", "known_error": "We have no test on magnets, whose masses depend strongly on the functional."}, "notes": ["The layers lie in the ab plane.", "A carrier's mass is the harmonic mean over directions.", "The distance to the next band is the least at one k-point, among the states within 0.1 eV of the edge.", "The moments are held in their order, which a real crystal may have lost at 300 K. Another order, even of nearly the same energy, can halve or double a heavy mass.", "The remaining notes are on the crystal's structure and ground state.", "r²SCAN binds monovalent Cu in oxides too weakly against divalent Cu and the metal, by about 0.1 eV for each Cu atom in our test against measurement. So it makes Cu₂O unstable against CuO and Cu, though the real one is stable. r²SCAN binds monovalent Cu in halides too weakly against divalent Cu and the metal, by 0.3 to 0.5 eV for each Cu atom in our tests against measurement. So it makes the real CuCl, CuBr and CuI unstable, and halides with less Cu too stable.", "Without a U, the gap in r²SCAN+rVV10 of a compound with moments on an open d shell can be several times too narrow.", "r²SCAN+rVV10 can choose the wrong magnetic order, or give one to a crystal that really has none."], "caution": "Some of these results are doubtful; see the notes after them.", "values": {"electron_mass_mₑ": 1.6, "electron_masses_by_direction_mₑ": {"along b": 0.72, "at 5° from [101]": 2.8, "at 5° from [10−1]": 13}, "electron_mass_within_layers_mₑ": 1.3, "electron_density_of_states_mass_mₑ": 2.3, "effective_density_of_conduction_states_at_300_K_per_cm3": 8.5e+19, "distance_to_the_next_conduction_band_of_its_spin_eV": 0.05, "hole_mass_mₑ": 2.5, "hole_masses_by_direction_mₑ": {"along b": 1.4, "at 6° from the normal to the ab plane": 3.2, "at 6° from a": 5.8}, "hole_mass_within_layers_mₑ": 2.2, "hole_density_of_states_mass_mₑ": 3.3, "effective_density_of_valence_states_at_300_K_per_cm3": 1.5e+20, "distance_to_the_next_valence_band_of_its_spin_eV": 0.01}, "structure": {"cell": {"a": 9.273, "b": 6.227, "c": 7.797, "beta": 107.84}, "sites": [["Cu", "2a", 0, 0, 0], ["Cu", "4i", 0.4138, 0, 0.1458], ["Te", "4i", 0.1634, 0, 0.7251], ["Cl", "4i", 0.2936, 0, 0.3614], ["O", "4i", 0.3621, 0, 0.8685], ["O", "8j", 0.0818, 0.1958, 0.8608]], "relaxed_in": "r²SCAN+rVV10", "starting_structure": "a calculated one, made by putting other elements into a structure from the Materials Project or the Crystallography Open Database and relaxing it with the learned potential PET-OMat"}, "ground_state": {"method": "r²SCAN+rVV10", "program": "dft", "energy_above_hull_meV_per_atom": 21, "magnetic_order": "antiferromagnetic"}, "notes_on_the_results": {"notes": ["The gap of these bands, 1.06 eV, is well under HSE06's, 3.19, but HSE06 can overstate the gaps of such compounds, so either may be the nearer.", "The magnetic cell is twice as large as the crystal's primitive cell. That folds the bands, so the next band can be the same one, brought from another wavevector."]}, "run_times": {"this_property": ["r²SCAN+rVV10 single point with band energies, 5 runs (26 atoms, 96 k-points, spin-polarised): from 45 s (bands at 275 k-points) to 3.6 min (bands at 320 k-points) on 16 vCPUs, summing to 9.7 min.", "BoltzTraP2, band interpolation and Boltzmann transport (26 atoms, 18 bands, 530 irreducible k-points): 6 s on 4 vCPUs (Intel Xeon).", "Together these used 2.6 vCPU-hours."]}}